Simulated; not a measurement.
{"step": "CH3C(O)CC(CH2)O* → CH3C(O)CC(CH)O* + H*", "face": "Mo(110)", "about": "Part of a network of reactions for the thermal atomic layer deposition of Mo on itself. The slab was cut from the crystal at rev-vdW-DF2's lattice (a = 3.149 Å), and is 6.7 Å thick, with its lowest 50% of atoms held. In rev-vdW-DF2's tests of this slab with Cl, CO and an adatom, a finer k-mesh than the energies' moved an energy of adsorption by up to 0.03 eV (1.5%), a wider cell (where the site was the same) by 0.02 eV (0.8%), and more held layers by 0.02 eV (0.9%), where the percentages are of those energies' mean size. ", "method": "Plane-wave PAW DFT in our DFT code. rev-vdW-DF2 made the structures and vibrations, from starts that learned potentials proposed, and r²SCAN+rVV10, optB88-vdW and RPBE are single points on those structures. optB88-vdW is close kin to rev-vdW-DF2, so their agreement shows little, and RPBE has no dispersion, so it binds large fragments too weakly. A star marks what is adsorbed. Each fragment is alone in its cell on a clean face, where a film that grows is crowded and rough. Energies are electronic, with no zero-point energy unless they say so. The slab is Mo64, with its lowest 32 atoms held, in a cell of 1.12 nm² by 25 Å, with a dipole correction. Its k-mesh is 2×2 shifted for structures and 3×3 for energies, which are extrapolated from a Gaussian smearing of 0.2 eV. Each energy had a search for lower electronic states. rev-vdW-DF2's also tested for a magnet, and the other methods have spin only where it found one. Wavenumbers are with the slab held still, so by the reduced mass the stretch of a bond to one of its atoms is too low, by up to about half where that atom is much the lighter. Reactants and products are each at their lowest found, and apart, from runs that aren't among those timed here. Atoms count as bonded within 1.22 times the sum of their covalent radii plus 0.1 Å, and hollows of different stacking aren't told apart.", "search": "The learned potential PET-MAD began 18 scans and 40 guesses with the bonds half made, and refined the lowest, which it also tried at 24 other places. Another learned potential climbed from 32 copies of the lowest tops. DFT tried 4 of the lowest paths, and a lower one may exist. Moves between sites and conformers are taken to be faster than the step. One calculator jumped between all these structures, which is the likely cause of any warning on its trajectory's energy.", "known_errors": ["Against 15 barriers of small molecules on Ru, Rh, Ir and NiAl, derived from measurements (three are those of functionals that match molecular beams, one of them RPBE), the mean absolute error was 0.41 eV (46% of the mean size) in rev-vdW-DF2, 0.50 (55%) in r²SCAN+rVV10, 0.35 (39%) in optB88-vdW and 0.16 (18%) in RPBE. On average rev-vdW-DF2 put the 7 from the gas 0.56 eV (77%) too low, the 5 splittings on the surface 0.29 eV (31%) too low and the 3 recombinations 0.28 eV (22%) too high. In rev-vdW-DF2, 29 differences between them of over 0.2 eV (0.87 on average) were 58% off, and 86% had the right sign. So rev-vdW-DF2 missed our pass mark (0.2 eV and 25%, with differences under 50% off and 85% right in sign). RPBE met it. Trends between faces are barely tested. No measured case had a halogen, a precursor or a large ligand, or was on Mo or a silicide.", "A random 162 steps were searched again on PET-MAD alone, about three times as hard and from another seed. In rev-vdW-DF2 its top was over 0.1 eV lower (about 14% of a typical barrier) in 24, and that much higher in 11. Only 10 of the lower ones were converged saddles that lead to the products, and those were at most 0.5 eV lower.", "As a test of the program alone, VASP made r²SCAN+rVV10 single points on the same structures for 1099 steps of smaller fragments without spin. Its barriers differed from our DFT code's by a mean 0.004 eV (0.6% of their mean size), and by at most 0.03."], "outcome": "The top is a saddle that was converged on DFT's forces, with a negative curvature along its mode. DFT relaxations from its two sides gave the structures before and after it. Those could stop at 0.05 eV/Å, so either may be a shelf and no true minimum.", "top_above_the_reactants_eV": {"rev-vdW-DF2": 0.84, "r²SCAN+rVV10": 0.84, "optB88-vdW": 0.99, "RPBE": 0.99, "range": "0.15 eV, 16% of their mean size (0.15 eV without RPBE)"}, "reaction_energy_eV": {"rev-vdW-DF2": -0.21, "r²SCAN+rVV10": -0.36, "optB88-vdW": -0.07, "RPBE": 0.0, "range": "0.36 eV, 225% of their mean size (0.29 eV without RPBE)", "signs": "too near zero to tell"}, "rates": {"about": "By transition-state theory, at kT/h over the highest in free energy of the top and the two sides, with no tunnelling, diffusion or count of equivalent paths. Where two fragments meet, a constant is per site, and is to be multiplied by both coverages. The adsorbate's atoms vibrate harmonically on a rigid slab, with imaginary modes and those under 50 cm⁻¹ raised to that, which understates the entropy of what is loosely bound.", "°C": [200, 300, 400], "forward": {"rev-vdW-DF2_zero_point_change_to_the_top_eV": -0.17, "rev-vdW-DF2_prefactor_over_the_top_at_300_°C_per_s": "2.7e+12", "log10_rate_constant_per_s": {"rev-vdW-DF2": [5.2, 6.5, 7.4], "r²SCAN+rVV10": [5.3, 6.5, 7.5], "optB88-vdW": [3.6, 5.2, 6.3], "RPBE": [3.6, 5.2, 6.3], "range": [1.7, 1.3, 1.2], "range_without_RPBE": [1.7, 1.3, 1.2]}}, "backward": {"rev-vdW-DF2_zero_point_change_to_the_top_eV": 0.0, "rev-vdW-DF2_prefactor_over_the_top_at_300_°C_per_s": "1.0e+13", "log10_rate_constant_per_s": {"rev-vdW-DF2": [1.7, 3.7, 5.1], "r²SCAN+rVV10": [0.1, 2.4, 4.0], "optB88-vdW": [1.7, 3.7, 5.1], "RPBE": [2.3, 4.2, 5.6], "range": [2.2, 1.8, 1.6], "range_without_RPBE": [1.6, 1.3, 1.1]}}}, "in_rev-vdW-DF2": {"apart": {"CH3C(O)CC(CH2)O*": "C to 1 Mo (×2); C to 2 Mo (×2); O to 2 Mo (×2)", "CH3C(O)CC(CH)O*": "C to 3 Mo (×2); O to 3 Mo; C to 2 Mo (×2); O to 2 Mo", "H*": "H to 3 Mo"}, "along_the_path": {"before": {"eV_against_the_top_on_the_structures_mesh": -0.75, "parting_C1–H2_Å": 1.12, "bonded": "C to 2 Mo (×3); O to 2 Mo (×2); C to 3 Mo"}, "top": {"eV_against_the_top_on_the_structures_mesh": 0.0, "parting_C1–H2_Å": 1.62, "bonded": "C to 2 Mo (×3); H to 2 Mo; O to 2 Mo (×2); C to 3 Mo"}, "after": {"eV_against_the_top_on_the_structures_mesh": -0.68, "parting_C1–H2_Å": 2.66, "bonded": "C to 2 Mo (×3); H to 3 Mo; O to 2 Mo (×2); C to 3 Mo"}}, "at_the_top": {"bonds_to_the_slab_Å": {"C1–Mo(s)": [2.21, 2.24], "H2–Mo(s)": [1.85, 2.16], "C4–Mo(s)": [2.28, 2.59], "O5–Mo(s)": [2.15, 2.18], "C6–Mo(s)": [2.19, 2.38, 2.44], "C7–Mo(s)": [2.5, 2.65], "O12–Mo(s)": [2.09, 2.21]}, "own_bonds_Å": {"C1–C4": 1.45, "C4–O5": 1.39, "C4–C6": 1.44, "C6–C7": 1.43, "C7–C8": 1.5, "C7–O12": 1.39}, "bader_charge_e": -2.38, "bader_charges_e": {"C1": -0.44, "C4": 0.38, "O5": -1.07, "C6": -0.51, "C7": 0.35, "C8": 0.04, "O12": -1.1}, "work_function_eV": {"clean": 4.84, "with_it": 4.41}, "d_band_centre_of_the_bonded_atoms_when_clean_eV": -0.21, "largest_move_of_a_slab_atom_Å": 0.21, "wavenumbers_cm-1": "1082i 115 140 175 197 232 253 278 342 364 425 456 485 502 526 567 633 644 782 821 851 956 994 1021 1102 1133 1234 1348 1358 1421 1425 1462 2926 3003 3005 3046", "structure_Å": "C1 0.00 0.00 1.79; H2 0.56 1.50 1.51; H3 -0.73 -0.19 2.59; C4 1.30 -0.62 1.88; O5 2.47 0.12 1.72; C6 1.49 -2.04 1.67; C7 2.66 -2.75 2.08; C8 3.41 -2.47 3.36; H9 4.40 -2.95 3.32; H10 3.53 -1.39 3.51; H11 2.85 -2.90 4.21; O12 2.63 -4.09 1.70; Mo(s) 0.18 -1.38 0.04; Mo(s) -0.65 1.28 0.11; Mo(s) 2.11 1.37 0.01; Mo(s) 3.14 -1.23 0.15; Mo(s) 1.12 -3.88 0.11; Mo(s) 3.96 -3.90 0.09"}}, "run_times": ["a search for a fragment's poses with the learned potential PET-MAD (76 atoms): 638 s on 16 vCPUs (Intel Xeon).", "a search for a step's saddles with the learned potential PET-MAD (76 atoms): 285 s on 16 vCPUs (AMD EPYC).", "rev-vdW-DF2 search for a saddle and its ends in our DFT code, with the learned potential PET-MAD choosing the steps, 2 runs (76 atoms): 387 to 1,133 s each on 16 vCPUs (AMD EPYC, Intel Xeon).", "rev-vdW-DF2 relaxation of a slab in our DFT code (64 atoms): 29 s on 16 vCPUs (AMD EPYC).", "rev-vdW-DF2 single point on a slab in our DFT code, with a search for lower electronic states, 3 runs (64 to 76 atoms): 20 to 443 s each on 16 vCPUs (AMD EPYC, Intel Xeon).", "r²SCAN+rVV10 single point on a slab in our DFT code, with a search for lower electronic states, 2 runs (64 to 76 atoms): 166 to 392 s each on 16 vCPUs (AMD EPYC, Intel Xeon).", "optB88-vdW single point on a slab in our DFT code, with a search for lower electronic states, 2 runs (64 to 76 atoms): 41 to 111 s each on 16 vCPUs (AMD EPYC, Intel Xeon).", "RPBE single point on a slab in our DFT code, with a search for lower electronic states, 2 runs (64 to 76 atoms): 45 to 74 s each on 16 vCPUs (AMD EPYC, Intel Xeon).", "searches for saddles and their ends with a learned potential, and not DFT (76 atoms): 5 s on one shared H100.", "rev-vdW-DF2 force constants of an adsorbate by finite differences in our DFT code, 2 runs (76 atoms): 551 to 862 s each on 16 vCPUs (AMD EPYC, Intel Xeon)."]}